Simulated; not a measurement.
{"formula": "AgNbO(SeO3)2", "space_group": "Cmcm", "property": "pair of antisites", "of": {"defect": "Ag and Nb on each other's sites", "ends_as": "another defect, in which an exchanged atom lies far from the site that it was given", "charge": 0}, "method": {"name": "r²SCAN+rVV10 supercell, relaxed in a fixed cell", "program": "dft", "known_error": "It wasn't checked against measurement; in our tests larger cells changed it by up to 0.52 eV, and may change it by more where the two atoms aren't neighbours or leave their sites."}, "notes": ["Two nearby atoms of unlike elements, from among Ag and Nb, were exchanged in a supercell of 88 atoms that repeats every 10.6 Å, and all atoms were relaxed in the fixed cell.", "Only the neutral defect was calculated, though in a crystal with a gap a charged one may cost less.", "The remaining notes are on the crystal's structure and ground state.", "r²SCAN+rVV10 puts Cu's and Ag's filled d levels too high, so such a compound's gap is typically 0.8 to 1.5 eV too narrow, and can close."], "caution": "Some of these results are doubtful; see the notes after them.", "values": {"energy_to_exchange_two_nearby_atoms_eV": 2.93}, "structure": {"cell": {"a": 10.691, "b": 7.748, "c": 7.288}, "sites": [["Ag", "4a", 0, 0, 0], ["Nb", "4b", 0, 0.5, 0], ["Se", "8g", 0.2127, 0.2351, 0.25], ["O", "4c", 0, 0.5829, 0.25], ["O", "8g", 0.1462, 0.0406, 0.25], ["O", "16h", 0.1318, 0.3287, 0.0665]], "relaxed_in": "r²SCAN+rVV10", "starting_structure": "a measured one from the Crystallography Open Database"}, "ground_state": {"method": "r²SCAN+rVV10", "program": "dft", "energy_above_hull_meV_per_atom": 0, "magnetic_order": "none"}, "notes_on_the_results": {"notes": ["The pair is Ag–Nb (3.87 Å), whose exchange takes 2.93 eV.", "The exchanged Nb ends 1.4 Å from the site that it was given, so the energy is that of what the swap turns into, and not of a plain pair of antisites. The distances that shorten by 0.4 Å or more, to under 3.6 Å, are 1 Nb–O from 3.71 to 1.76 Å, 2 Nb–O from 2.95 to 1.95 Å, 2 Nb–O from 2.42 to 2.01 Å, 1 Ag–Ag from 3.87 to 2.86 Å, 1 Ag–Ag from 3.64 to 3.21 Å, 2 Ag–Nb from 3.87 to 3.46 Å and 23 more, which may include new bonds. In all, 1 Nb, 1 Ag and 6 O move by 0.6 to 1.4 Å.", "The crystal's gap in r²SCAN+rVV10 is 1.78 eV, and the swap leaves no level deep in it, and no free electrons or holes. Its filled levels lie up to about 0.2 eV above the valence band.", "The swap is set against the supercell relaxed without it, which lies 0.11 eV under the undistorted crystal. A learned potential (PET-OMat) finds the crystal itself ready to distort, as DFT does, so DFT started from the undistorted crystal. Other minima weren't looked for, and one may be lower."]}, "run_times": {"this_property": ["The learned potential PET-OMat, relaxations of a supercell with an antisite pair (88 atoms, 1 defect position): 2.0 min on 16 vCPUs (AMD EPYC).", "r²SCAN+rVV10 relaxation in a fixed cell, 2 runs (88 atoms, 4 k-points): 20 s (7 steps) and 60 s (24 steps) on 16 vCPUs (AMD EPYC).", "r²SCAN+rVV10 single point, 4 runs (88 atoms): from 21 s (4 k-points, spin-polarised) to 45 s (16 k-points) on 16 vCPUs (AMD EPYC), summing to 2.0 min.", "r²SCAN+rVV10 single point, 2 runs (22 atoms): 8 s (16 k-points) and 22 s (64 k-points) on 4 vCPUs (Intel Xeon).", "Together these used 88 vCPU-minutes.", "Its runs, timed or not, include those on the perfect crystal."]}}